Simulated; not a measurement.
{"material": "amorphous Zn₄₉Mg₂₆Al₁₈Ga₇ oxide", "nominal_atomic_percent": {"Al": 8.47, "Ga": 3.29, "Mg": 12.24, "O": 52.94, "Zn": 23.06}, "how_its_cells_were_made": "The learned potential PET-MAD-S 1.6 cooled 6 melts of about 101 atoms (starting temperature 3000 to 3400 K) at 67 to 210 K/ps, with its pressure corrected to DFT's, to 45% of their starting temperature, and then to 300 K in a few ps. VASP, in r²SCAN+rVV10 without spin, then relaxed each glass's atoms and volume at 0 K. Springs kept the hot anions from pairing. So fast a quench leaves more disorder than a real glass has, and the composition may really crystallise or unmix.", "cell": "Number 3 of 6. One cell's values scatter about the glass's.", "atoms_in_the_cell": {"Al": 9, "Ga": 3, "Mg": 13, "O": 55, "Zn": 24}, "structure": {"method": "A learned potential's quench, last relaxed in r²SCAN+rVV10 by our DFT code.", "cubic_cell_side_angstrom": 10.554, "positions_angstrom": {"Al": [[3.73, 9.88, 6.02], [0.32, 7.82, 3.02], [5.64, 3.83, 2.61], [6.89, 4.58, 8.06], [2.97, 2.75, 2.22], [9.22, 10.49, 3.69], [5.9, 5.92, 5.13], [0.12, 2.27, 1.67], [0.37, 5.14, 3.66]], "Ga": [[6.31, 9.73, 3.84], [3.1, 7.84, 8.29], [2.76, 2.18, 7.1]], "Mg": [[0.08, 10.05, 0.92], [1.51, 5.96, 9.4], [3.01, 4.61, 4.84], [4.04, 5.45, 7.41], [7.9, 8.77, 1.37], [8.44, 4.95, 5.59], [5.29, 2.92, 6.12], [2.9, 10.55, 9.35], [9.94, 6.38, 0.85], [5.65, 6.83, 2.17], [1.48, 10.5, 3.68], [8.35, 7.41, 3.98], [0.09, 2.53, 4.81]], "O": [[2.21, 6.37, 7.53], [6.77, 8.14, 3.14], [1.01, 10.52, 9.74], [8.71, 2.99, 5.32], [6.58, 1.01, 10.26], [6.35, 1.71, 7.18], [2.62, 9.31, 4.83], [1.34, 9.02, 2.17], [3.8, 1.1, 6.03], [10.35, 6.83, 9.63], [4.57, 2.59, 1.42], [5.38, 4.01, 8.75], [6.37, 4.63, 6.35], [10.46, 0.7, 2.44], [2.25, 7.88, 9.91], [3.39, 4.31, 2.94], [4.18, 6.2, 5.36], [3.73, 7.27, 2.35], [1.73, 2.51, 1.02], [5.37, 9.42, 5.53], [9.09, 0.55, 7.77], [6.23, 5.31, 3.55], [8.65, 4.99, 0.62], [9.59, 2.11, 0.27], [5.75, 5.05, 1.17], [9.19, 5.59, 3.89], [4.81, 7.14, 8.27], [9.36, 7.69, 2.07], [9.88, 5.64, 6.69], [5.04, 0.04, 2.89], [10.44, 0.6, 4.91], [8.28, 3.6, 8.3], [7.26, 6.93, 5.66], [3.37, 1.89, 8.87], [2.44, 1.66, 3.47], [3.54, 3.75, 6.54], [3.2, 9.55, 7.66], [9.12, 9.4, 10.41], [2.9, 4.97, 10.4], [1.1, 4.23, 5.04], [4.17, 9.82, 0.07], [7.98, 10.51, 2.34], [1.16, 6.84, 4.36], [10.38, 3.48, 2.89], [7.28, 2.93, 2.39], [5.44, 2.79, 4.2], [6.47, 7.72, 0.5], [0.84, 6.0, 2.1], [10.34, 8.4, 7.31], [7.65, 0.2, 4.82], [7.37, 6.19, 8.58], [0.66, 4.13, 9.04], [9.79, 8.83, 4.2], [0.93, 2.19, 7.09], [6.68, 9.3, 8.23]], "Zn": [[9.21, 6.69, 8.13], [5.54, 1.98, 8.94], [7.35, 2.13, 4.19], [0.52, 4.19, 7.09], [4.21, 1.27, 4.08], [2.98, 8.58, 1.09], [10.04, 9.95, 6.31], [7.88, 1.52, 1.11], [0.1, 1.25, 8.68], [2.14, 3.19, 9.83], [4.63, 4.18, 10.51], [7.09, 5.97, 10.55], [0.17, 8.73, 9.23], [8.51, 4.4, 2.48], [0.72, 7.03, 6.25], [9.42, 3.81, 9.83], [8.32, 2.14, 7.02], [2.74, 5.71, 1.67], [6.62, 10.44, 6.63], [7.98, 10.36, 9.25], [5.5, 8.64, 9.71], [3.14, 7.57, 4.2], [6.52, 7.61, 7.32], [5.16, 0.65, 1.08]]}}, "density": {"method": "The volume that VASP's r²SCAN+rVV10 gave after the learned potential's quench.", "known_error": "It was 4% from the measured density (root mean square) in 45 oxide glasses and dense films.", "g_per_cm3": 4.54}, "thermal_conductivity": {"method": "Calculated by the harmonic theory of Allen and Feldman, in r²SCAN+rVV10 without spin, by our plane-wave PAW DFT code. That relaxed the cell's atoms again at its volume, to 0.003 eV/Å, and found its force constants by perturbation theory, at 500 eV and Γ. They were interpolated to 4×4×4 wavevectors, with the long-ranged forces of the Born charges. A mode's diffusivity sums its couplings to the others by the heat flux, and we gave that sum's delta function a Gaussian's standard deviation of 1.1 meV, which is four spacings of the lower half of the modes. The modes have Bose–Einstein statistics, and the structure is frozen at every temperature. Anharmonicity, the long free paths of sound waves, any electrons' heat and a film's interfaces are left out.", "known_error": "It usually reads low, and it failed its check on films. For about 55 bulk oxide glasses at room temperature, it gave a median 0.8 of the measured value, and 0.65 to 1.1 for eight in ten. About a quarter of those were measured as diffusivities, which we multiplied by our own heat capacities. For 19 oxide and nitride films the median was 0.8 too, but that range was 0.5 to 1.6, and it predicted the changes between one laboratory's films no better than assuming none. In–Zn and In–Ga–Zn oxides read 0.45 to 0.75, and no oxide of Hf or Zr could be checked. Other temperatures are nearly unchecked, and the cold values can be much lower still, as Si₃N₄'s was at 100 K.", "cautions": ["Some of these results are doubtful; see the notes after them."], "at_300_k_w_per_m_k": 0.936, "along_x_y_and_z_at_300_k_w_per_m_k": [0.899, 0.981, 0.928], "by_temperature_w_per_m_k": {"100 K": 0.482, "150 K": 0.662, "200 K": 0.788, "250 K": 0.875, "300 K": 0.936, "400 K": 1.01, "500 K": 1.05, "600 K": 1.07}, "notes_on_the_results": {"cautions": ["In this cell, some interpolated modes away from Γ are imaginary, and are left out."]}}, "dielectric_response": {"method": "Perturbation theory in r²SCAN+rVV10 by our DFT code, on a shifted 2×2×2 mesh, with the ions' part from the harmonic modes at Γ. One soft mode can dominate that part in a cell.", "known_error": "These weren't themselves checked against measurements. In 356 oxide cells both constants were a median 2% above those of a method in VASP, whose static constant erred by about 25% against measured oxides. That one was 1.6 to 1.8 times too high for five of nine films with much La or Zr, and only 0.4 to 0.6 of the four highest measured constants, those of Nb₂O₅, SrTa₂O₆, LaLuO₃ and a bismuth borate.", "electronic_dielectric_constant": 3.53, "static_dielectric_constant": 15.1, "mean_born_charges_e": {"Al": 2.72, "Ga": 2.7, "Mg": 2.03, "O": -1.96, "Zn": 2.05}}, "notes_on_the_results": {"remarks": ["1 of the 6 melts showed Bragg peaks at first, and ended amorphous only when cooled again, faster."]}, "run_times": ["r²SCAN+rVV10 relaxation, perturbation theory with a field and Allen–Feldman sums in our DFT code (104 atoms): 556 s on 16 vCPUs (AMD EPYC)."]}